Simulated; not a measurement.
{"formula": "Cs2B4O5(OH)4·H2O", "space_group": "P-1", "property": "relaxed structure and formation energy", "method": {"name": "r²SCAN", "program": "dft", "known_error": "On oxides and halides in our tests, it missed measured formation enthalpies by 0.07 eV per atom and volumes by 1% on average. Its competing phases and elements may have used any of our builds. Put on one zero, their energies agreed within 0.13 meV per atom in nine of ten, but about one magnetic run in fifty ended in another state."}, "notes": ["A learned potential took the relaxation's first steps, and DFT finished it. No distortion of lower symmetry was looked for, except any that an order of spins or orbitals brings, so the crystal may be unstable against one.", "The hull is built from a list of measured and predicted phases of these elements, in the same method. Most of those were relaxed by a learned potential and then loosely by DFT, which in a few left the potential's cell as it was.", "The formation energy leaves out zero-point energy, which matters with so much hydrogen.", "A label such as Cs1 counts that element's sites, in the structure's order.", "The formation energy is relative to bcc Cs, H₂ molecules, α-rhombohedral B and O₂ molecules.", "Our list of phases has no other structure of this formula, so none was compared.", "The gap in r²SCAN is typically 20 to 30% too narrow, by our tests."], "values": {"formation_energy_eV_per_atom": -1.958, "energy_above_hull_meV_per_atom": 0, "cohesive_energy_eV_per_atom": 5.07, "band_gap_eV": 5.79, "gap_is_direct": false, "least_direct_gap_eV": 5.83, "density_g_per_cm3": 3.05, "volume_Å3_per_atom": 11.78, "magnetic_order": "none", "dimensions_of_bonding": 3, "is_polar": false, "nearest_neighbours_Å": {"H–O": 0.97, "B–O": 1.36, "Cs–O": 3.0}, "neighbours": {"Cs1 and Cs2": "9 O at 3.00 to 3.58 Å [1 more O at 3.74 to 3.78 Å]", "H1, H2, H3, H4, H5 and H6": "1 O at 0.97 to 0.98 Å, facing 1 O at 1.75 to 1.95 Å (O–H···O 152 to 176°)", "B1 and B3": "3 O at 1.36 to 1.39 Å", "B2 and B4": "4 O at 1.44 to 1.51 Å", "O1, O5 and O7": "1 H at 0.97 to 0.98 Å, 1 B at 1.38 to 1.45 Å and 2 Cs at 3.15 to 3.36 Å", "O2 and O3": "2 B at 1.36 to 1.50 Å (118 to 120° apart) and 2 Cs at 3.00 to 3.24 Å", "O4": "1 H at 0.97 Å, 1 B at 1.44 Å and 3 Cs (1 at 3.12, 1 at 3.19 and 1 at 3.58 Å)", "O6, O8 and O9": "2 B at 1.36 to 1.51 Å (111 to 120° apart) and 1 Cs at 3.10 to 3.28 Å", "O10": "2 H at 0.97 and 0.98 Å (109° apart) and 2 Cs at 3.16 and 3.40 Å (Cs–O–Cs 77°)"}, "shortest_distances_of_other_pairs_Å": {"Cs–B": 3.57}, "lowest_mixture_of_other_formulas": [{"formula": "Cs2B4O5(OH)4", "space_group": "Pbcn", "share_of_atoms": 0.576, "formation_energy_eV_per_atom": -2.094, "structure_is_by_analogy": true}, {"formula": "Cs2B4O5(OH)4·3H2O", "space_group": "P2_1/c", "share_of_atoms": 0.424, "formation_energy_eV_per_atom": -1.765, "structure_is_from": "the Materials Project"}], "energy_above_that_mixture_meV_per_atom": -3}, "structure": {"cell": {"a": 7.347, "b": 8.322, "c": 9.43, "alpha": 68.12, "beta": 86.52, "gamma": 75.7}, "sites": [["Cs", "2i", 0.0905, 0.1136, 0.2152], ["Cs", "2i", 0.2032, 0.5817, 0.1908], ["H", "2i", 0.0943, 0.7411, 0.4831], ["H", "2i", 0.348, 0.6508, 0.8074], ["H", "2i", 0.3654, 0.6323, 0.5205], ["H", "2i", 0.3723, 0.9294, 0.0483], ["H", "2i", 0.4666, 0.1977, 0.3754], ["H", "2i", 0.482, 0.9071, 0.7385], ["B", "2i", 0.166, 0.2384, 0.5781], ["B", "2i", 0.2848, 0.1202, 0.8463], ["B", "2i", 0.3102, 0.42, 0.8141], ["B", "2i", 0.471, 0.2648, 0.6422], ["O", "2i", 0.0243, 0.2785, 0.4705], ["O", "2i", 0.1364, 0.1576, 0.7292], ["O", "2i", 0.2424, 0.2759, 0.8977], ["O", "2i", 0.2738, 0.9582, 0.972], ["O", "2i", 0.2755, 0.5623, 0.8622], ["O", "2i", 0.3302, 0.283, 0.5248], ["O", "2i", 0.346, 0.7386, 0.426], ["O", "2i", 0.4111, 0.4273, 0.6857], ["O", "2i", 0.4708, 0.1067, 0.7771], ["O", "2i", 0.4979, 0.21, 0.2707]], "relaxed_in": "r²SCAN", "before_relaxation": {"source": "a guess, made by putting other elements into another crystal's structure, and relaxing or resizing it with learned potentials", "space_group": "P-1", "cell": {"a": 7.487, "b": 8.203, "c": 9.403, "alpha": 68.39, "beta": 87.87, "gamma": 75.5}, "sites": [["Cs", "2i", 0.0887, 0.1215, 0.2069], ["Cs", "2i", 0.2035, 0.5907, 0.191], ["H", "2i", 0.0945, 0.7515, 0.4853], ["H", "2i", 0.3608, 0.6526, 0.809], ["H", "2i", 0.3739, 0.6393, 0.5178], ["H", "2i", 0.3737, 0.9334, 0.0517], ["H", "2i", 0.4586, 0.197, 0.3709], ["H", "2i", 0.4903, 0.9056, 0.7451], ["B", "2i", 0.1609, 0.2335, 0.5785], ["B", "2i", 0.2821, 0.1207, 0.8462], ["B", "2i", 0.3118, 0.4247, 0.8105], ["B", "2i", 0.4625, 0.2625, 0.642], ["O", "2i", 0.0202, 0.27, 0.4698], ["O", "2i", 0.1349, 0.1533, 0.7293], ["O", "2i", 0.2405, 0.2828, 0.8916], ["O", "2i", 0.275, 0.9592, 0.9757], ["O", "2i", 0.2857, 0.5672, 0.8605], ["O", "2i", 0.3193, 0.2815, 0.5252], ["O", "2i", 0.3585, 0.7479, 0.4242], ["O", "2i", 0.4094, 0.429, 0.6831], ["O", "2i", 0.4638, 0.1041, 0.7788], ["O", "2i", 0.4812, 0.2137, 0.2647]]}}, "notes_on_the_results": {"notes": ["Through their 3 O, B1 and B3 each share corners with 2 B (B–O–B 117 to 120°). Through their 4 O, B2 and B4 each share corners with 3 B (B–O–B 111 to 120°). That count leaves out Cs.", "The relaxed crystal is itself among the listed phases, one built by analogy with a form of KH₃B₂O₅.", "No moments survive from a start with parallel spins.", "The band gap is indirect, from the zone-boundary point k = (0.5, 0, 0) to Γ. The least direct gap lies at Γ. Here k is in the reciprocal axes of the conventional cell."]}, "run_times": {"relaxation_and_ground_state": ["The learned potential PET-MAD, first guess at the structure, which DFT may not use (44 atoms): 17 s on 4 vCPUs (AMD EPYC).", "r²SCAN single point, 2 runs (44 atoms): 13 s (18 k-points, spin-polarised) and 19 s (96 k-points) on 16 vCPUs (Intel Xeon).", "r²SCAN relaxation (44 atoms, 18 k-points, 8 steps): 17 s on 16 vCPUs (Intel Xeon).", "r²SCAN single point with band energies, 2 runs (44 atoms, 18 k-points): 10 s (bands at 29 k-points) and 19 s (bands at 107 k-points) on 16 vCPUs.", "Together these used 22 vCPU-minutes."]}}